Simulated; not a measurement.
{"formula": "Na2YNpTe4", "space_group": "P2/m", "property": "Bader charges", "method": {"name": "r²SCAN+rVV10, with Bader's analysis of the density", "program": "our DFT code", "known_error": "In our tests on over 100 crystals, our DFT code's and VASP's mean charges of an element differed by 0.01 e in the median, and by about 0.3 e at most, in perchlorates, where our DFT code's match a calculation with all the electrons."}, "notes": ["A Bader charge is not an oxidation state: in a salt it's usually smaller, and in an alloy it also counts how the atoms share the space.", "Our own script averages the atoms' charges, and gives any maximum of the density on a bond between two like atoms of a non-metal or metalloid to those atoms.", "The values leave out spin–orbit coupling.", "The remaining notes are on the crystal's structure and ground state.", "A partly filled 5f shell has several states in r²SCAN, and a calculation can end in one that is up to 0.1 eV per atom above the lowest, with another gap and another ranking of the magnetic orders.", "The ground state's moments on neptunium are the spins alone, without the orbital moments that spin–orbit coupling brings. The real moments on neptunium, and their order, may be quite different, or they may vanish.", "The ground state's two gaps alone don't show whether spin–orbit coupling has inverted the bands.", "With moments on an open 5f shell, the gap in r²SCAN+rVV10 was typically one to two thirds of HSE06's in our tests, both without spin–orbit coupling, which may narrow them.", "With spin–orbit coupling a gap in r²SCAN+rVV10 is usually too narrow, unless the bands are inverted, so it needn't be nearer the real one than the gap without.", "r²SCAN+rVV10 can choose the wrong magnetic order, or give one to a crystal that really has none."], "caution": "The crystal's structure or ground state is in some doubt; see the notes after the results.", "values": {"mean_charges_e": {"Na": 0.86, "Y": 1.88, "Np": 1.67, "Te": -1.32}, "mean_basin_volumes_Å3": {"Na": 10.1, "Y": 16.6, "Np": 23.6, "Te": 48.8}}, "structure": {"cell": {"a": 7.741, "b": 4.455, "c": 7.846, "beta": 109.06}, "sites": [["Na", "1a", 0, 0, 0], ["Na", "1e", 0.5, 0.5, 0], ["Y", "1f", 0, 0.5, 0.5], ["Np", "1g", 0.5, 0, 0.5], ["Te", "2m", 0.2401, 0, 0.7368], ["Te", "2n", 0.2469, 0.5, 0.2596]], "relaxed_in": "r²SCAN+rVV10", "starting_structure": "a calculated one from the Alexandria database"}, "ground_state": {"method": "r²SCAN+rVV10", "program": "our DFT code", "energy_above_hull_meV_per_atom": 2, "magnetic_order": "antiferromagnetic", "kind_of_order_is_decided_in_this_method": false}, "notes_on_the_results": {"notes": ["The remaining notes are on the crystal's structure and ground state.", "Its orders lie further apart than couplings of spins could put them, mostly by their fillings of the 5f orbitals, so the order is in doubt."]}, "run_times": {"this_property": ["Our DFT code, r²SCAN+rVV10 single point with Bader charges (16 atoms, 72 k-points, spin-polarised): 42 s on 16 vCPUs (AMD EPYC)."]}}